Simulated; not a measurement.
{"formula": "Cu2HgSiTeS3", "space_group": "Cm", "property": "Raman spectrum", "method": {"name": "harmonic modes at Γ, from force constants, Born charges and Raman tensors by perturbation theory in r²SCAN, with Placzek's formula for a powder's areas at 532 nm and 300 K, off resonance", "program": "The DFT code, with our own scripts for the modes, their symmetries and their areas", "known_error": "In our tests on 40 insulators, half of 110 measured Raman lines were met within 1.4%, and nine in ten within 7%."}, "notes": ["Strongest means of largest area. Widths aren't calculated, and a narrow line may stand taller.", "Only a few kinds of bond are examined in naming a mode's motion, so it may also stretch others.", "Copper's filled 3d levels lie too high in r²SCAN, which often makes the gap far too narrow, so the electrons' response may be several times too large.", "Stability away from Γ wasn't calculated.", "The values leave out spin–orbit coupling.", "The remaining notes are on the crystal's structure and ground state.", "r²SCAN puts Cu's and Ag's filled d levels too high, so such a compound's gap is typically 0.6 to 1.1 eV too narrow, and can close."], "caution": "Some of these results are doubtful; see the notes after them.", "structure": {"cell": {"a": 8.026, "b": 7.975, "c": 6.559, "beta": 125.86}, "sites": [["Cu", "4b", 0, 0.2242, 0], ["Hg", "2a", 0.4974, 0, 0.4831], ["Si", "2a", 0.9566, 0, 0.454], ["Te", "2a", 0.341, 0, 0.7563], ["S", "2a", 0.8876, 0, 0.7272], ["S", "4b", 0.348, 0.2834, 0.2122]], "relaxed_in": "r²SCAN", "starting_structure": "a calculated one from the Open Quantum Materials Database"}, "values": {"lines_allowed_by_symmetry": 21, "strongest_line_cm-1": null, "strongest_line_percent_of_area": null, "strongest_line_efficiency_1e-9_per_cm_per_sr": null, "total_efficiency_1e-9_per_cm_per_sr": null, "lines": [{"frequency_cm-1": 30, "symmetry": "A″", "area_percent_of_strongest": null, "kinetic_energy_and_motion": "Hg 58%, Cu 20%, Te 16%"}, {"frequency_cm-1": 46, "symmetry": "A′", "area_percent_of_strongest": null, "kinetic_energy_and_motion": "Hg 46%, Cu 29%"}, {"frequency_cm-1": 54, "symmetry": "A′", "area_percent_of_strongest": null, "kinetic_energy_and_motion": "Hg 48%, Cu 25%"}, {"frequency_cm-1": 75, "symmetry": "A″", "area_percent_of_strongest": null, "kinetic_energy_and_motion": "Cu 87%"}, {"frequency_cm-1": 102, "symmetry": "A′", "area_percent_of_strongest": null, "kinetic_energy_and_motion": "Cu 70%, Te 20%"}, {"frequency_cm-1": 107, "symmetry": "A″", "area_percent_of_strongest": null, "kinetic_energy_and_motion": "Cu 86%"}, {"frequency_cm-1": 135, "symmetry": "A′", "area_percent_of_strongest": null, "kinetic_energy_and_motion": "Cu 74%, Te 18%"}, {"frequency_cm-1": 140, "symmetry": "A″", "area_percent_of_strongest": null, "kinetic_energy_and_motion": "Cu 42%, S 37%"}, {"frequency_cm-1": 145, "symmetry": "A′", "area_percent_of_strongest": null, "kinetic_energy_and_motion": "Te 47%, Hg 25%, Cu 18%"}, {"frequency_cm-1": 169, "symmetry": "A″", "area_percent_of_strongest": null, "kinetic_energy_and_motion": "Te 50%, Cu 24%, S 19%"}, {"frequency_cm-1": 185, "symmetry": "A′", "area_percent_of_strongest": null, "kinetic_energy_and_motion": "S 34%, Te 26%, Cu 24%"}, {"frequency_cm-1": 234, "symmetry": "A″", "area_percent_of_strongest": null, "kinetic_energy_and_motion": "S 84%"}, {"frequency_cm-1": 239, "symmetry": "A′", "area_percent_of_strongest": null, "kinetic_energy_and_motion": "S 73%"}, {"frequency_cm-1": 255, "symmetry": "A″", "area_percent_of_strongest": null, "kinetic_energy_and_motion": "S 93%"}, {"frequency_cm-1": 262, "symmetry": "A′", "area_percent_of_strongest": null, "kinetic_energy_and_motion": "S 94%"}, {"frequency_cm-1": 265, "symmetry": "A′", "area_percent_of_strongest": null, "kinetic_energy_and_motion": "S 83%"}, {"frequency_cm-1": 277, "symmetry": "A″", "area_percent_of_strongest": null, "kinetic_energy_and_motion": "S 91%"}, {"frequency_cm-1": 316, "symmetry": "A′", "area_percent_of_strongest": null, "kinetic_energy_and_motion": "S 65%, Si 28%"}, {"frequency_cm-1": 406, "symmetry": "A′", "area_percent_of_strongest": null, "kinetic_energy_and_motion": "Si 56%, S 42%; stretches Si–S"}, {"frequency_cm-1": 463, "symmetry": "A″", "area_percent_of_strongest": null, "kinetic_energy_and_motion": "Si 61%, S 39%; stretches Si–S"}, {"frequency_cm-1": 481, "symmetry": "A′", "area_percent_of_strongest": null, "kinetic_energy_and_motion": "Si 63%, S 37%; stretches Si–S"}], "optical_modes_by_where_symmetry_allows_them": {"Raman and infrared": "12A′ + 9A″"}, "mean_electronic_permittivity": 9.55}, "ground_state": {"method": "r²SCAN", "program": "dft", "energy_above_hull_meV_per_atom": 91, "magnetic_order": "none"}, "notes_on_the_results": {"notes": ["In r²SCAN the least direct gap is only 0.56 eV, under our limit of 0.7 eV, below which a response of third order depends strongly on the gap, and may not be converged. So the lines' areas are unsettled, and nothing that rests on them counts as a value.", "Its lines under 50 cm⁻¹ aren't counted among the strongest, in the shares or in the efficiencies. They lie close to the laser's own line, and their areas go nearly as the inverse square of an unsure frequency. As calculated, and in percent of the strongest line above 50 cm⁻¹, those areas are 30 at 30 and 25 at 46 cm⁻¹.", "By the unsettled areas, the line of largest area above 50 cm⁻¹, at 262 cm⁻¹ and of symmetry A′, has an efficiency of 10572 × 10⁻⁹ per cm and steradian, and 26% of the area of all the transverse lines above 50 cm⁻¹. Together, they have 40497 × 10⁻⁹ per cm and steradian.", "In the vibration at 262 cm⁻¹, with the largest move of an atom taken as 0.1 Å, the first-order changes of length include 0.00 to +0.05 Å for Cu–S (2.31 to 2.33 Å long, and changing most at 2.31), +0.02 Å for Si–Te (2.51 Å long) and −0.10 to −0.04 Å for Hg–S (2.55 to 2.68 Å long, and changing most at 2.55).", "For the three strongest lines above 50 cm⁻¹ by the unsettled areas, the sites with at least 15% of the kinetic energy are: S1 (72%) and S2 (23%) in the A′ line at 262 cm⁻¹; Hg (48%) and Cu (25%) in the A′ line at 54 cm⁻¹; S2 (46%), Si (28%) and S1 (20%) in the A′ line at 316 cm⁻¹. An element's sites are numbered in the structure's order.", "With a least direct gap of only 0.56 eV in r²SCAN, the Raman strengths are rough, and in our test a gap of 1.2 eV gave ZnO the wrong strongest line. They grow fast as a gap narrows, so any error in the gap shows in them, and a laser of 2.33 eV that is near the real gap, or above it, gives other strengths, by resonance.", "Polar modes are given at their transverse frequencies, with only the Raman area that is scattered within about 15 cm⁻¹ of those. Their longitudinal and oblique waves scatter at other frequencies, up to 497 cm⁻¹, and are left out of the lines, the total and the shares."]}, "run_times": {"this_property": ["r²SCAN DFPT Γ-point phonons, permittivity and Born charges with their ground state (8 atoms, 245 k-points, further k-points of its own for the field's response): 90 s on 16 vCPUs (AMD EPYC).", "r²SCAN DFPT Raman tensors and χ⁽²⁾ with their ground state (8 atoms, 4×4×4 k-mesh, 448-point k-mesh for the density and further k-points of its own for the field's response): 25 min on 16 vCPUs (Intel Xeon).", "Together these used 7.0 vCPU-hours."]}}